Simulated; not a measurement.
{"formula": "Li2Mn(HPO4)(PO4)", "space_group": "P2_1", "property": "band gap", "method": {"name": "HSE06, without phonons or spin–orbit coupling", "program": "dft", "known_error": "In our tests on 44 magnetic insulators of 3d metals, HSE06 missed the measured gap, mostly an edge of absorption, by 0.7 eV on average, and was usually too wide."}, "notes": ["Whether the gap is direct is judged in the zone of the magnetic cell, which is twice as large as the crystal's primitive cell and folds its bands.", "Excitations within a partly filled d shell can absorb light far below this gap.", "The remaining notes are on the crystal's structure and ground state.", "r²SCAN+U can choose the wrong magnetic order, or give one to a crystal that really has none."], "values": {"band_gap_eV": 3.4, "gap_type": "indirect, but nearly direct", "least_direct_gap_eV": 3.42, "sizes_of_the_largest_moments_within_atomic_spheres_μB": {"Mn": 3.34}}, "structure": {"cell": {"a": 4.726, "b": 8.229, "c": 7.528, "beta": 104.47}, "sites": [["Li", "2a", 0.1358, 0, 0.0988], ["Li", "2a", 0.3517, 0.7229, 0.4037], ["Mn", "2a", 0.2469, 0.3613, 0.2533], ["H", "2a", 0.2753, 0.3516, 0.7616], ["P", "2a", 0.1237, 0.0027, 0.4884], ["P", "2a", 0.3802, 0.7183, 0.0059], ["O", "2a", -0.0021, 0.4129, 0.6933], ["O", "2a", 0.1103, 0.5236, 0.4], ["O", "2a", 0.139, 0.8354, 0.9054], ["O", "2a", 0.2417, 0.1678, 0.4542], ["O", "2a", 0.262, 0.5562, 0.0465], ["O", "2a", 0.3671, 0.8888, 0.5976], ["O", "2a", 0.383, 0.1991, 0.1011], ["O", "2a", 0.4929, 0.3071, 0.8066]], "relaxed_in": "r²SCAN+U (U = 1.7 eV on Mn)", "starting_structure": "a calculated one from the Materials Project"}, "ground_state": {"method": "r²SCAN+U", "program": "dft", "energy_above_hull_meV_per_atom": 6, "band_gap_eV": 1.82, "magnetic_order": "antiferromagnetic"}, "run_times": {"this_property": ["HSE06 single point with band energies (56 atoms, 20 k-points, bands at 6 k-points, spin-polarised): 99 s on 32 vCPUs (Intel Xeon)."]}}